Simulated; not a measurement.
{"formula": "ScZrAs2", "space_group": "R-3m", "property": "relaxed structure and formation energy", "method": {"name": "r²SCAN", "program": "dft", "known_error": "On compounds other than oxides and halides in our tests, it missed measured formation enthalpies by 0.06 eV per atom and volumes by 1.6% on average. Its competing phases and elements may have used any of our builds. Put on one zero, their energies agreed within 0.13 meV per atom in nine of ten, but about one magnetic run in fifty ended in another state."}, "notes": ["A learned potential took the relaxation's first steps, and DFT finished it. No distortion of lower symmetry was looked for, except any that an order of spins or orbitals brings, so the crystal may be unstable against one.", "The hull is built from a list of measured and predicted phases of these elements, in the same method. Most of those were relaxed by a learned potential and then loosely by DFT, which in a few left the potential's cell as it was.", "In our tests the cohesive energies of 22 transition metals missed by 0.4 eV per atom on average, and a compound carries its elements' errors in proportion.", "The states at the Fermi level are averaged over about 0.1 eV.", "The formation energy is relative to hcp Sc (ferromagnetic in r²SCAN, unlike the real metal; the moments lower that metal by about 40 meV per Sc atom), ω-Zr (lower in r²SCAN than its usual form) and black As (not its usual form).", "Our list of phases has no other structure of this formula, so none was compared."], "structure": {"cell": {"a": 3.851, "c": 19.003}, "sites": [["Sc", "3a", 0, 0, 0], ["Zr", "3b", 0, 0, 0.5], ["As", "6c", 0, 0, 0.2507]], "relaxed_in": "r²SCAN", "before_relaxation": {"source": "a calculated one from the Alexandria database", "space_group": "R-3m", "cell": {"a": 3.857, "c": 19.093}, "sites": [["Sc", "3a", 0, 0, 0], ["Zr", "3b", 0, 0, 0.5], ["As", "6c", 0, 0, 0.2511]]}}, "values": {"formation_energy_eV_per_atom": -1.454, "energy_above_hull_meV_per_atom": 14, "cohesive_energy_eV_per_atom": 5.32, "band_gap_eV": 0.0, "states_at_fermi_level_per_eV_per_atom": 0.43, "unenhanced_sommerfeld_coefficient_mJ_per_K2_per_mol_of_atoms": 1.02, "density_g_per_cm3": 5.84, "volume_Å3_per_atom": 20.34, "magnetic_order": "none", "dimensions_of_bonding": 3, "is_polar": false, "nearest_neighbours_Å": {"Sc–As": 2.72, "Zr–As": 2.74}, "neighbours": {"Sc": "6 As at 2.72 Å [ScAs₆ octahedron]", "Zr": "6 As at 2.74 Å [ZrAs₆ octahedron]", "As": "3 Sc at 2.72 Å and 3 Zr at 2.74 Å"}, "shortest_distances_of_other_pairs_Å": {"Sc–Sc": 3.85, "Zr–Zr": 3.85, "Sc–Zr": 3.87}, "lowest_mixture_of_other_formulas": [{"formula": "Sc5ZrAs6", "space_group": "C2/m", "share_of_atoms": 0.6, "formation_energy_eV_per_atom": -1.56, "structure_is_from": "Alexandria"}, {"formula": "ZrAs", "space_group": "P6_3/mmc", "share_of_atoms": 0.4, "formation_energy_eV_per_atom": -1.332, "structure_is_from": "the Materials Project"}], "energy_above_that_mixture_meV_per_atom": 14}, "notes_on_the_results": {"notes": ["Through its 6 As, Sc shares edges with 6 Sc and 6 Zr, and corners with 6 Zr. Through its 6 As, Zr shares edges with 6 Sc and 6 Zr, and corners with 6 Sc.", "No lower state came from starting with parallel or opposed spins."]}, "run_times": {"relaxation_and_ground_state": ["The learned potential PET-MAD, first guess at the structure, which DFT may not use (4 atoms): 13 s on 4 vCPUs (AMD EPYC).", "r²SCAN single point, 7 runs: from 5 s (4 atoms, 108 k-points, spin-polarised) to 12 s (8 atoms, 256 k-points, spin-polarised, light settings) on 4 vCPUs (AMD EPYC), summing to 52 s.", "r²SCAN single point, 2 runs (8 atoms, spin-polarised, light settings): 8 s (250 k-points) and 9 s (256 k-points) on 16 vCPUs (AMD EPYC).", "r²SCAN relaxation (4 atoms, 500 k-points, 5 steps): 6 s on 4 vCPUs (AMD EPYC).", "r²SCAN relaxation (4 atoms, 2,916 k-points, 3 steps): 11 s on 16 vCPUs (AMD EPYC).", "r²SCAN single point with band energies (4 atoms, 500 k-points, bands at 300 k-points): 11 s on 4 vCPUs (AMD EPYC).", "Together these used 13 vCPU-minutes."]}}